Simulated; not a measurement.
{"formula": "MgAgSb", "space_group": "F-43m", "property": "Seebeck coefficient against doping and temperature", "of": {"carriers": "electrons"}, "method": {"name": "Boltzmann equation at a constant relaxation time, on HSE06's bands with spin–orbit coupling, as our own script fitted them to its levels and r²SCAN's", "program": "The DFT code and BoltzTraP2 26.3.1", "known_error": "In our tests on five undoped semimetals at 300 K, it had the wrong sign in two, and missed the measured coefficients by 8 to 79 μV/K, while it gave another, Fe₂VAl, a false gap of about 1 eV. In later tests with the DFT code on ScAs and WSi₂, whose bands overlap by over 1 eV, it had the right signs, and missed their small coefficients by up to 7 μV/K. Our only test on a doped crystal whose bands overlap by over 0.1 eV in r²SCAN was Cu₃SbSe₄, which is really a semiconductor, and there it missed measured coefficients by up to 370 μV/K."}, "notes": ["BoltzTraP2 interpolated the bands from 611 k-points that symmetry leaves distinct, and misses further points near the edges by about 1 meV.", "Each mass is that of one parabolic band with as many electrons and the same conductivity or Seebeck coefficient. Those are of the electrons alone, and count the undoped crystal's own among them.", "While one sign of carrier conducts, the coefficient depends on how the relaxation time changes with energy, and not on its length. The second set of values has scattering in proportion to the density of states, which in doped crystals missed measurements by more, nearly always falling short, and sometimes had the wrong sign. Among undoped semimetals it had the measured sign in CoSi, NbP, NbAs, TaAs and ScAs, but on r²SCAN's bands not in Fe₂VAl.", "Doping only moves the Fermi level in the static crystal's bands, which is crude at 10²¹ per cm³. Phonon drag and polarons are left out, and whether the crystal can be so doped or so heated isn't calculated."], "caution": "Some of these results are doubtful; see the notes after them.", "values": {"net_doping_per_cm3": [1e+18, 1e+19, 1e+20, 1e+21], "seebeck_coefficient_microvolt_per_K": {"300 K": [-1, -1, -2, -7], "600 K": [-1, -1, -3, -14], "900 K": [-1, -2, -3, -20]}, "seebeck_coefficient_with_scattering_by_density_of_states_microvolt_per_K": {"300 K": [-8, -8, -7, -6], "600 K": [-9, -9, -10, -11], "900 K": [-10, -10, -11, -16]}, "conductivity_over_relaxation_time_1e18_per_ohm_m_s": {"300 K": [120, 120, 120, 140], "600 K": [120, 120, 120, 140], "900 K": [130, 130, 130, 140]}, "undoped_seebeck_coefficient_microvolt_per_K": {"300 K": -1, "600 K": -1, "900 K": -1}, "undoped_seebeck_coefficient_with_scattering_by_density_of_states_microvolt_per_K": {"300 K": -8, "600 K": -9, "900 K": -10}, "undoped_conductivity_over_relaxation_time_1e18_per_ohm_m_s": {"300 K": 120, "600 K": 120, "900 K": 130}, "undoped_carriers_of_each_sign_per_cm3": {"300 K": 6.1e+20, "600 K": 6.3e+20, "900 K": 6.6e+20}, "fermi_level_above_the_conduction_band_bottom_eV": {"300 K": [0.43, 0.43, 0.45, 0.64], "600 K": [0.43, 0.43, 0.45, 0.64], "900 K": [0.43, 0.43, 0.45, 0.64]}, "conductivity_mass_in_electron_masses": {"300 K": [0.27, 0.27, 0.27, 0.3], "600 K": [0.28, 0.28, 0.28, 0.31], "900 K": [0.28, 0.28, 0.28, 0.31]}, "seebeck_mass_in_electron_masses": {"300 K": [0.58, 0.58, 0.58, 0.62], "600 K": [0.59, 0.59, 0.59, 0.62], "900 K": [0.6, 0.6, 0.6, 0.63]}, "highest_power_factor_over_relaxation_time_1e10_W_per_m_K2_s": {"300 K": 0.64, "600 K": 2.6, "900 K": 5.7}, "doping_at_that_power_factor_per_cm3": {"300 K": 1e+21, "600 K": 1e+21, "900 K": 1e+21}, "seebeck_coefficient_at_that_power_factor_microvolt_per_K": {"300 K": -7, "600 K": -14, "900 K": -20}, "overlap_of_these_bands_eV": 1.01}, "structure": {"cell": {"a": 6.484}, "sites": [["Mg", "4a", 0, 0, 0], ["Ag", "4c", 0.25, 0.25, 0.25], ["Sb", "4b", 0.5, 0.5, 0.5]], "relaxed_in": "r²SCAN+rVV10", "starting_structure": "a measured one from the Crystallography Open Database"}, "ground_state": {"method": "r²SCAN+rVV10", "program": "dft", "energy_above_hull_meV_per_atom": 20, "magnetic_order": "none"}, "notes_on_the_results": {"notes": ["The bands are r²SCAN's, corrected by a fit to HSE06's own levels at 58 k-points. Near the edges the fit misses a point that is left out of it by about 2 meV, on average.", "The bands have an overlap of 1.01 eV, against an overlap of 0.88 eV in r²SCAN with spin–orbit coupling. A narrow gap or an overlap can change much with the method, and these results with it.", "Within 0.3 eV of their bottom, the conduction bands have minima at X (3 valleys). Valleys with a barrier of under 15 meV between them count as one.", "If the real crystal has a gap, even HSE06 may leave it too narrow or closed, since the structure was relaxed without one, which can move the bonds that set it.", "The undoped crystal's own electrons and holes change the coefficient by 10 μV/K or more up to 10²¹ per cm³ at 300 K, up to 10²¹ at 600 K and up to 10²¹ at 900 K, and the second set's often at heavier doping and lower temperature too. Those values hang on the overlap, and on giving electrons and holes the same relaxation time.", "The undoped values hang on the overlap, and the coefficient above all on the assumption that electrons and holes have the same relaxation time.", "The highest power factor is sought among the dopings of 10¹⁷ to 10²¹ per cm³ that give the coefficient the carriers' own sign, and leave the Fermi level within 0.5 eV of the overlap. At 300, 600 and 900 K it is still rising at one of those limits. At 300, 600 and 900 K its coefficient is under 100 μV/K in size, so the carriers' own conduction of heat would leave a poor thermoelectric.", "The remaining notes are on the crystal's structure and ground state.", "Its volume ends 9% smaller than in the measured structure from which it began, which is beyond the usual error."]}, "run_times": {"this_property": ["r²SCAN single point, 2 runs (3 atoms): 4 s (5×5×5 k-mesh) and 8 s (15×15×15 k-mesh) on 4 vCPUs (AMD EPYC).", "r²SCAN single point with band energies, 3 runs (3 atoms, 9×9×9 k-mesh): from 7 s (bands at 12 k-points) to 11 s (bands at 332 k-points) on 4 vCPUs (AMD EPYC), summing to 28 s.", "r²SCAN+SOC single point with band energies, 5 runs (3 atoms, 9×9×9 k-mesh): from 11 s (bands at 4 k-points) to 24 s (bands at 119 k-points) on 4 vCPUs (AMD EPYC), summing to 75 s.", "r²SCAN+SOC single point with band energies, 2 runs (3 atoms, 9×9×9 k-mesh): 11 s (bands at 248 k-points) and 12 s (bands at 246 k-points) on 16 vCPUs (AMD EPYC).", "Gaussian-process model of a hybrid's correction to the bands, 3 runs: 2 s each on 4 vCPUs (AMD EPYC), summing to 6 s.", "HSE06+SOC single point with band energies, 2 runs (3 atoms, 5×5×5 k-mesh, light settings): 35 s (bands at 20 k-points) and 47 s (bands at 28 k-points) on 16 vCPUs (AMD EPYC).", "BoltzTraP2, band interpolation and Boltzmann transport (3 atoms, 10 bands, 611 irreducible k-points): 37 s on 4 vCPUs (AMD EPYC).", "BoltzTraP2, band interpolation and search for valleys (3 atoms, 10 bands, 611 irreducible k-points): 31 s on 4 vCPUs (AMD EPYC).", "Together these used 41 vCPU-minutes."]}}